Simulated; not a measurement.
{"formula": "SrRhGa4", "space_group": "Pmma", "property": "optical response and colour of a metal", "method": {"name": "r²SCAN", "program": "dft", "known_error": "In our tests on 21 metals, its reflectance near 633 nm missed the measured one by 4 percentage points in the median, but by 19 to 28 in copper, TiN and AuAl₂, and in an earlier test by 38 in VN."}, "notes": ["The spectrum is that of independent particles, without local fields or spin–orbit coupling. The free electrons' damping isn't calculated, but taken as 0.1 eV. The transitions between bands are smeared by 0.1 eV, and their lifetimes, which would smooth peaks and dips, are left out.", "A reflectance is a flat surface's at normal incidence, and the colour is that of its mirror reflection in daylight. They and ε are means over polarisations. The film is free-standing and has that mean ε, and the sunlight is AM1.5G. The sphere is far smaller than the wavelength, and a value for a range is a mean over photon energy.", "The lowest plasmon is taken as the first energy at which ε₁ rises through zero with an ε₂ under 2, or under 5 if that zero is sharp. The strongest peak of energy loss can lie far higher. Over 8 eV ε₁ often grazes zero, so the plasmon can be many eV wide, and another zero could have counted. Its energy hasn't been tested against measurement."], "structure": {"cell": {"a": 7.859, "b": 4.089, "c": 7.232}, "sites": [["Sr", "2e", 0.25, 0, 0.3871], ["Rh", "2e", 0.25, 0, 0.8183], ["Ga", "2a", 0, 0, 0], ["Ga", "2f", 0.25, 0.5, 0.0558], ["Ga", "4j", 0.0658, 0.5, 0.7077]], "relaxed_in": "r²SCAN", "starting_structure": "a calculated one from the Alexandria database"}, "values": {"unscreened_plasma_energy_of_free_electrons_eV": 4.01, "least_unscreened_plasma_energy_over_polarisations_eV": 3.31, "polarisation_of_plasmon_and_onset": "along b", "lowest_plasmon_eV": 13.8, "interband_onset_eV": null, "reflectance_percent": {"450 nm": 60, "550 nm": 59, "633 nm": 59, "650 nm": 59}, "permittivity_at_633_nm": {"ε1": 0.26, "ε2": 29}, "interband_ε2": {"0.5 eV": 27, "0.75 eV": 19, "1 eV": 17, "1.25 eV": 21, "1.5 eV": 29, "2 eV": 28, "3 eV": 14, "5 eV": 7.7}, "colour_CIELAB": {"L*": 81, "a*": 0, "b*": 0, "C*": 1}, "sunlight_absorbed_by_an_opaque_piece_percent": 42, "daylight_through_a_10_nm_film_percent": 17, "width_of_hyperbolic_range_eV": 0.0, "absorption_of_a_small_sphere_in_water_um2_per_um3": {"400 to 700 nm": 13, "700 to 1350 nm": 4.2}, "mean_interband_ε2_from_800_to_2500_nm": 21}, "ground_state": {"method": "r²SCAN", "program": "dft", "energy_above_hull_meV_per_atom": 41, "magnetic_order": "none"}, "notes_on_the_results": {"notes": ["The free electrons' plasma energy is 4.01 eV (4.0 along a, 4.6 along b and 3.3 along c). The plasmon is given for light polarised along b, where the crystal conducts best. That polarisation's ε₁ first rises through zero at 0.99 eV, but with an ε₂ of 16 that is too damped to count as a plasmon. The lowest zero that is sharp, or has little loss, is the plasmon at 13.80 eV.", "Up to 8 eV, the mean ε₂ of the transitions between bands has a local peak of 36 at 1.7 eV. For light polarised along b, the ε₂ of the transitions between bands is already over 1 at 0.3 eV, the lowest energy that is looked at, so no onset is given. A clear window, in which it stays under 1 just above the plasmon, is looked for only where the plasmon lies under 5 eV.", "At 633 nm, by axis, ε is 3.3 + 33i along a, 2.6 + 21i along b and −5.2 + 34i along c. Depending on the polarisation, it reflects 60% along a, 52% along b and 65% along c, a contrast of 12 points by the unrounded values.", "The absorption of a small sphere of it in water has no strong, clear peak between 0.5 and 5 eV, but rises to 66 μm² per μm³ by 5 eV. The sphere's plasmon needs ε₁ near −3.5 and a small ε₂.", "From 1.81 eV to 2.56 eV, ε₁ is negative for one polarisation and positive for another, and that is the widest of several such stretches. But to count as hyperbolic it has to be larger in size than ε₂ in both, and no such range is 0.05 eV wide. Within that stretch it comes nearest at 2.28 eV, where ε is −5.3 + 28i along a, 4.8 + 19i along b and −8.7 + 25i along c."]}, "run_times": {"this_property": ["r²SCAN single point with independent-particle optics (12 atoms, 270 k-points, 135-point k-mesh for the optics, 168 bands, k·p interpolation between the k-points): 2.9 min on 4 vCPUs (AMD EPYC)."]}}